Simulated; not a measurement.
{"formula": "SnP2S6", "space_group": "R3", "property": "refractive index and optical absorption", "method": {"name": "r²SCAN+rVV10 by independent particles, moved to HSE06's gap, without excitons, local fields, phonons or spin–orbit coupling", "program": "dft", "known_error": "In our tests on 54 crystals with direct gaps over 1.2 eV, it missed the refractive index measured below the gap by 3% on average, while Abbe numbers were about a quarter too high, and absorption near the edge was often only half the measured."}, "notes": ["Local fields would lower the index and the absorption most for light polarised perpendicular to its layers. In our tests on four layered semiconductors, that index less the one within the layers was 0.2 to 0.6 too high, so a large birefringence may be half the real one, and a small one many times too small or of the wrong sign.", "The onsets share the error of HSE06's gap. In our tests on 150 semiconductors to which it gave 1 to 4 eV, HSE06 missed the measured gap by 0.3 eV on average, and was up to about 1 eV too narrow in ionic ones.", "Coordinates of k are in the reciprocal axes of the conventional cell.", "The remaining notes are on the crystal's structure and ground state.", "The gap in r²SCAN+rVV10 is typically 20 to 30% too narrow, by our tests."], "values": {"refractive_index_at_long_wavelengths": 2.55, "electronic_permittivity": 6.52, "refractive_index_at_589_nm": 2.77, "refractive_index_at_589_nm_by_polarisation": {"across c": 2.88, "along c": 2.52}, "birefringence_at_long_wavelengths": 0.283, "birefringence_at_589_nm": 0.364, "abbe_number": null, "onset_of_direct_absorption_at_1_per_μm_eV": 2.41, "onset_above_band_gap_eV": 0.25, "onset_of_direct_absorption_at_10_per_μm_eV": 3.11, "direct_absorption_at_589_nm_per_μm": 0, "efficiency_of_an_ideal_solar_cell_0.5_μm_thick_by_direct_absorption_percent": 12.5}, "measured": ["Measured: electronic permittivity 4.551 (single crystal, along c, constant term A).", "Measured: electronic permittivity 6.645 (single crystal, in the basal plane, constant term A)."], "structure": {"cell": {"a": 6.017, "c": 19.484}, "sites": [["Sn", "3a", 0, 0, 0], ["P", "3a", 0, 0, 0.2757], ["P", "3a", 0, 0, 0.3896], ["S", "9b", 0.0122, 0.3393, 0.0845], ["S", "9b", 0.0132, 0.676, 0.9148]], "relaxed_in": "r²SCAN+rVV10", "starting_structure": "a calculated one from the Materials Project"}, "ground_state": {"method": "r²SCAN+rVV10", "program": "dft", "energy_above_hull_meV_per_atom": 0, "magnetic_order": "none"}, "notes_on_the_results": {"notes": ["Every transition is moved up by 0.63 eV, which makes the least direct gap 2.37 eV, as in HSE06. The band gap in HSE06 is 2.16 eV, and without phonons nothing is absorbed between the two.", "The transition across r²SCAN+rVV10's least direct gap, at a point near k = (0.66, −0.35, 0.21), is weak: its Kane energy 2|p|²/m is 0.08 eV, as a mean over polarisations (0.12 across c and 0.01 along c). The first transition at that point whose mean Kane energy is 1 eV or more lies 1.38 eV higher.", "Some polarisation reaches 1 per μm at 2.37 eV, and at 2.48 eV all of them do, a spread of 0.11 eV. By axis, it is first reached at 2.37 eV across c and 2.48 eV along c.", "Up to 9 eV, the mean ε₂, smoothed, has 5 peaks, of which the lowest in energy and the most prominent are 3.5 at 3.3 eV, 11 at 5.0 eV, 9.1 at 5.8 eV and 10 at 7.1 eV.", "The mean index rises by 0.2155 from 656 to 486 nm, for an Abbe number of 8.2, which doesn't count, since the crystal absorbs at or near those wavelengths.", "Sunlight (AM1.5G) offers 11.3 mA/cm² above the band gap of 2.16 eV, of which a film 500 nm thick on a mirror, with no reflection at its front, absorbs 7.3 by direct transitions. With only the radiative loss of a perfect absorber with that gap, a film's efficiency would be 12.5%."]}, "run_times": {"this_property": ["HSE06 single point with band energies (9 atoms, 4×4×4 k-mesh, bands at 4 k-points): 21 s on 16 vCPUs (AMD EPYC).", "r²SCAN+rVV10 single point with independent-particle optics, 2 runs (9 atoms, 98 k-points): 27 s (1 k-point for the optics, 16 empty bands) and 3.0 min (39 empty bands) on 4 vCPUs (AMD EPYC).", "Together these used 20 vCPU-minutes."]}}